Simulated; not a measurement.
{"formula": "CdIn2S4", "space_group": "Fd-3m", "property": "the electronic and static permittivities, Born charges and optical vibrations at Γ", "method": {"name": "a repeat of the dielectric response, starting from the crystal as relaxed in r²SCAN", "program": "VASP 6.6.1", "run_in": "r²SCAN", "the_first_calculation_was_run_in": "r²SCAN", "as_run": ["VASP calculated the response to a field from finite fields, and the vibrations at Γ from displacements in r²SCAN, for the crystal as our DFT code relaxed it."], "by_quantity": ["birefringence: r²SCAN, of the electrons alone, at long wavelengths; in size", "refractive index: r²SCAN, of the electrons alone, at long wavelengths"], "the_first_calculation_in_general": "Perturbation theory gives the electronic permittivity and, except in most magnets, the Born charges. Where it can't take the ground state's functional, another stands in. Harmonic vibrations give the ions' part. Against measurements, r²SCAN's electronic permittivity was typically 5% off (HSE06's 2%), at worst 31% high or 66% low, and the top frequency 3%. Across 120 crystals, r²SCAN's static permittivity was typically 4% off below 20, and 21% above. Our DFT code gives the electrons' response and force constants. A repeat uses VASP. Our own scripts take slopes where runs give only forces or Berry phases, impose symmetry and sum rules, find the modes, and apply Gonze and Lee's formulas.", "caveats": ["VASP's response to a field is on a fixed k-mesh, and unlike our DFT code's has no test of its own error.", "It is calculated as a normal spinel, with all the Cd on the tetrahedral sites. Real samples can be partly inverted."]}, "notes": ["VASP calculated the response to a field from finite fields, and the vibrations at Γ from displacements in r²SCAN, for the crystal as our DFT code relaxed it.", "VASP's response to a field is on a fixed k-mesh, and unlike our DFT code's has no test of its own error. We set its finite fields up to 2.5 times as strong as those from which VASP warns of tunnelling."], "structure": {"origin_choice": 2, "cell": {"a": 10.918}, "sites": [["Cd", "8a", 0.125, 0.125, 0.125], ["In", "16d", 0.5, 0.5, 0.5], ["S", "32e", 0.2595, 0.2595, 0.2595]], "relaxed_in": "r²SCAN", "starting_structure": "a measured one from the Crystallography Open Database"}, "values": {"electronic_permittivity": 6.31, "static_permittivity": 12.6, "refractive_index": 2.512, "birefringence": 0, "lowest_optical_vibration_at_Γ_in_cm⁻¹": 55, "highest_vibration_at_Γ_without_the_longitudinal_shift_in_cm⁻¹": 357, "highest_vibration_at_Γ_with_the_longitudinal_shift_in_cm⁻¹": 357}, "notes_on_the_results": {"notes": ["Electronic permittivity ε∞, with the ions held: 6.31. Well below the gap and above the vibrations, the mean gives a refractive index of 2.512.", "Born charges in e, as means over directions: Cd +2.51, In +3.43 (principal values +2.99, +2.99 and +4.30), S −2.34 (principal values −2.78, −2.12 and −2.12).", "Static permittivity, with the ions free and the cell held: 12.6. Of the 6.24 that the ions add to the mean, 4.96 comes from the vibration at 211 cm⁻¹ (kinetic energy 69% S and 31% In) and 0.63 from that at 296 cm⁻¹ (87% S). The lowest vibration that adds 0.1 or more is at 70 cm⁻¹ (46% Cd, 42% In and 13% S), and adds 0.17. The polar vibrations' mean frequency, weighted by what each adds and taken over inverse squares, is 192 cm⁻¹.", "Optical vibrations at Γ, without the longitudinal shift, in cm⁻¹: 55 (×3), 70* (×3), 83 (×2), 91 (×3), 170* (×3), 173 (×3), 186 (×2), 188, 211* (×3), 225 (×3), 237 (×3), 275 (×2), 296* (×3), 300 (×3), 354, 357. Those marked * are infrared-active. The lowest one's kinetic energy is 87% In and 13% S, and the highest one's 100% S. With the field that a long polar wave brings, the polar vibrations reach 329 cm⁻¹ at most, so the highest frequency is still the 357 of one that isn't polar."]}, "run_times": {"this_calculation": ["VASP, r²SCAN finite-field permittivity and Born charges with their ground state (14 atoms, 4×4×4 k-mesh): 1.8 h on 16 vCPUs (AMD EPYC).", "VASP, r²SCAN forces in one displaced cell for Γ phonons, 4 runs (14 atoms, 4×4×4 k-mesh): 2.5 to 2.9 min each on 16 vCPUs, summing to 11 min.", "Together these used 32 vCPU-hours."]}}